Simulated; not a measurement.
{"reaction": "[Sr(H₂O)₉]²⁺ + F⁻ ⇌ [SrF(H₂O)₇]⁺ + 2 H₂O", "what": "Binding of F⁻, to give Sr(II) with 1 × fluoride, at a net charge of +1", "ligand": {"name": "fluoride", "as_a_neutral_molecule": "HF", "SMILES_without_its_movable_protons,_and_with_its_donors_numbered": "[F-:1]"}, "about": "An equilibrium in water at 25 °C and infinite dilution, of the sort that decides what wet etches, cleans and polishes dissolve and keep in solution. A complex here has one central atom, and is given in its lowest form found, with whatever number of bound waters that has. Ions and ligands are crossed to fill series, so many of these species would really precipitate, polymerise or react further, or form too slowly to be seen, and none of that is considered.", "series": ["Binding of F⁻, to give M(II) with 1 × fluoride, at a net charge of +1", "Binding of L, with a charge of −1, to give Sr(II) with 1 × L, at a net charge of +1", "Binding of F⁻, to give Sr(II) with n × fluoride, at a net charge of +2 − n"], "method": {"solvent": "There are two models of the water, both inside a continuum. The fuller one gives each solute 12 explicit outer waters, beyond any that are bound to its centre. The other has no outer waters. The continuum has no hydrogen bonds, and hydrates small or highly charged ions too weakly, so without outer waters a reaction that neutralises charge is often too favourable by many powers of ten.", "structures": "The learned potential OrbMol-v2, with a cheap continuum and corrections from DFT, searched the number of bound waters, the donors, the protons' places, the shape and the conformation. The lowest forms were then relaxed in B3LYP-D4 by PySCF, in C-PCM water with SMD's radii, with def2-SVP on H to F, def2-TZVP on heavier atoms (less the main groups' f functions), and diffuse functions on N, chalcogens and halogens. They were ranked by their free energy in ωB97M-V, the main method, less 8 kJ/mol for each bound water, which is our estimate of its gain from outer waters. The lowest was given outer waters, as were any close second and any likely form with one or two more bound waters, which may last only among outer ones. The lowest of those was then taken, by that method and the potential's vibrations, or by DFT's own where those were in doubt. It's used in every method. The model with no outer waters uses the form from which that cluster was begun, which needn't be its own lowest. Except under its clusters, a species is described below as it is with no outer waters.", "outer_waters": "The learned potential searched about 250 arrangements of the outer waters on that form, and B3LYP-D4 relaxed the whole of the likeliest cluster in which the solute keeps its protons and ligands. Its vibrations are from one-sided differences of DFT's forces, less the potential's estimate of their anharmonic error. A solute X has the chemical potential of X(H₂O)₁₂, less that of (H₂O)₁₂ at a twelfth of the liquid's concentration. One minimum so stands for the liquid's many arrangements. Bound waters may come off as it relaxes, which leaves more than 12 outer ones, and those further ones are subtracted at water's own chemical potential. The solute's conformation isn't searched again among the waters, so it may keep an inner hydrogen bond that they would really open. A free ligand, or an ion with only water's ligands, usually has the mean of two or three independent searches. Any CCSD(T) value with outer waters is ωB97M-V's, plus what CCSD(T) changes in the reaction without them, in which each proton is for this counted as H₃O⁺ less H₂O. There is none if a species has another form among the waters.", "free_energies": "All methods share the terms for nuclear motion: a rigid rotor with B3LYP-D4's unscaled harmonic vibrations, from differences of its forces, with Grimme's free-rotor entropy for modes under about 100 cm⁻¹. Small imaginary wavenumbers, which waters' nearly free turns often give, count as real. The terms include the spin's multiplicity and the symmetry number, which for a complex and its clusters is that of its donors on the nearest ideal polyhedron, halved if it's chiral and its ligand isn't. A linear complex has the whole molecule's, if that is larger. Other forms, conformers and orbital degeneracy aren't counted. Solutes are at 1 mol/L, and water is the pure liquid.", "energies": "Final energies are single points by PySCF, in the def2-TZVPD basis with density fitting, in SMD's continuum of water at 25 °C, with SMD18's radii for Br and I and at least 2 Å for each metal. Elements past Kr have def2's scalar-relativistic core potentials, and there is no other relativity, no spin–orbit coupling and no counterpoise correction. The second continuum is C-PCM, with 1.2 times the van der Waals radii (1.32 Å for H, and at least 2.4 Å for metals) and no surface tensions. The values in a vacuum are on the same structures. There most ions with two or more negative charges don't bind their last electrons, which only the basis holds in.", "water": "With outer waters, a water molecule's chemical potential is the step from (H₂O)₁₂ to (H₂O)₁₃, by the means of about 16 searches of each. Without them, it's that of one molecule in the continuum, at 55.34 mol/L.", "properties": "Charges, spins and Wiberg's bond orders are of ωB97M-V's orbitals in SMD, in intrinsic atomic orbitals that are built on the free atoms' Hartree–Fock orbitals. The frontier levels are that calculation's too, where the lowest empty one is often a diffuse state, and the dipole is about the centre of mass.", "tests": "Of 464 species that were searched again with twice the starts, 13 came out over 14 kJ/mol lower with outer waters, which is 2.5 powers of ten in a constant, and 13 as much higher. The largest fall was 25 kJ/mol. Of 925 searches of outer waters on ions that had several, 1 ended over 25 kJ/mol above their middle one, or the lower of two. Such a stray is left out, but wouldn't be noticed in a complex with a ligand, which nearly always has only one. In 189 reactions with no outer waters, ωB97M-V/def2-QZVPPD was 2.9 kJ/mol from the main method on average (4.2% of their free energies' mean size). In 189 reactions with no outer waters, ωB97M-V by Psi4 was 0.9 kJ/mol from the main method on average (1.3% of their free energies' mean size).", "runs": "The runs below include those on rival forms, whose warnings needn't apply to the forms that are used."}, "results": [{"model": "with 12 outer waters", "equation": "[Sr(H₂O)₉]²⁺ + F⁻ ⇌ [SrF(H₂O)₇]⁺ + 2 H₂O", "known_error": "Against 553 binding constants that were measured, or follow from measured constants, ωB97M-V's values with 12 outer waters were 2.5 powers of ten off on average (50% of their mean size), with a mean error of +1.8. The other methods' average misses were: PBE0-D3(BJ) 3.3, r²SCAN-D4 2.9, CCSD(T) 2.5 (on 131). Between like-charged cases that differ only in the ion or the ligand, the 2741 changes were off by 67% of their measured mean size, and 92% of the 1754 of a power of ten or more had the right sign. Within one oxidation state, the 2708 changes were off by 67% of their measured mean size, and 92% of the 1736 of a power of ten or more had the right sign. The check of ωB97M-V, whose marks were 2 powers of ten, 50% and 85%, was missed. For the 270 with a ligand that we class, like this one, as binding by one donor, the mean error was +0.3, with a standard deviation of 1.9. For the 137 with this case's charges, the mean error was +1.3, with a standard deviation of 2.0. For the 11 with this ion, the mean error was +0.3, with a standard deviation of 3.9. For the 44 with this ligand, the mean error was +0.1, with a standard deviation of 1.5.", "scatter": "Independent searches of one solute's outer waters scatter by about 6 kJ/mol, which here is a standard deviation of about 1.4 in the value.", "log₁₀ K of binding": {"ωB97M-V": 3.0, "PBE0-D3(BJ)": 4.8, "r²SCAN-D4": 3.9}, "agreement": "The 3 methods agree in sign, and span 1.8, or 60% of ωB97M-V's value. They share the structures and the model of the water, whose errors aren't in that spread."}, {"model": "with no outer waters", "equation": "[Sr(H₂O)₉]²⁺ + F⁻ ⇌ [SrF(H₂O)₇]⁺ + 2 H₂O", "known_error": "Against 553 binding constants that were measured, or follow from measured constants, ωB97M-V's values with no outer waters were 9.3 powers of ten off on average (185% of their mean size), with a mean error of +9.3. The other methods' average misses were: PBE0-D3(BJ) 10.0, r²SCAN-D4 10.1, LC-ωPBE-D3(BJ) 10.4, CCSD(T) 9.1 (on 188). Between like-charged cases that differ only in the ion or the ligand, the 2741 changes were off by 121% of their measured mean size, and 93% of the 1754 of a power of ten or more had the right sign. Within one oxidation state, the 2708 changes were off by 120% of their measured mean size, and 93% of the 1736 of a power of ten or more had the right sign. The check of ωB97M-V, whose marks were 2 powers of ten, 50% and 85%, was missed. For the 270 with a ligand that we class, like this one, as binding by one donor, the mean error was +6.9, with a standard deviation of 5.1. For the 137 with this case's charges, the mean error was +7.7, with a standard deviation of 4.2. For the 11 with this ion, the mean error was +4.6, with a standard deviation of 4.9. For the 44 with this ligand, the mean error was +14.4, with a standard deviation of 3.7.", "log₁₀ K of binding": {"ωB97M-V": 10.8, "PBE0-D3(BJ)": 11.9, "r²SCAN-D4": 12.0, "LC-ωPBE-D3(BJ)": 11.2}, "agreement": "The 4 methods agree in sign, and span 1.2, or 11% of ωB97M-V's value. They share the structures and the model of the water, whose errors aren't in that spread.", "in_another_continuum": {"ωB97M-V in C-PCM": 10.6}}], "free_energy's_parts_kJ_per_mol": {"ωB97M-V energy in a vacuum": -785.4, "ωB97M-V SMD solvation": 749.3, "B3LYP-D4 nuclear motion, with spin and symmetry": -25.5, "total with no outer waters": -61.6, "ωB97M-V change to the model with outer waters": 44.2, "total with 12 outer waters": -17.4}, "species": [{"species": "[Sr(H₂O)₉]²⁺", "spin": "singlet", "coordination_number": 9, "shape": "tricapped trigonal prismatic", "bonds_to_the_centre": [{"donor": "H₂O", "B3LYP-D4_lengths_Å": [2.649, 2.651, 2.651, 2.652, 2.655, 2.657, 2.689, 2.695, 2.705], "ωB97M-V_bond_orders": [0.05, 0.05, 0.05, 0.05, 0.05, 0.05, 0.04, 0.04, 0.04]}], "ωB97M-V_charges_e": {"Sr": 1.78, "H₂O, on average": 0.02}, "most_positive_proton": {"on": "O", "ωB97M-V_charge_e": 0.421, "B3LYP-D4_bond_length_Å": 0.969}, "ωB97M-V_levels_eV": {"highest filled": -11.911, "lowest empty": 0.243}, "ωB97M-V_dipole_D": 2.16, "ωB97M-V_SMD_solvation_energy_kJ_per_mol": -810.6, "B3LYP-D4_zero_point_energy_kJ_per_mol": 547.8, "B3LYP-D4_symmetric_stretch_of_the_bonds_to_the_centre_cm⁻¹": 219, "symmetry_number": 6, "searched": {"relaxations by the learned potential": 264, "constitutions ranked by DFT": 10, "forms that DFT began to relax": 6}, "other_forms": [{"form": "[Sr(H₂O)₈]²⁺", "spin": "singlet", "shape": "square antiprismatic", "donors": {"H₂O": 8}, "free_energy_above_it_with_no_outer_waters_kJ_per_mol": {"ωB97M-V": 1.1, "PBE0-D3(BJ)": -2.7, "r²SCAN-D4": 2.9, "LC-ωPBE-D3(BJ)": -4.3}}, {"form": "[Sr(H₂O)₇]²⁺", "spin": "singlet", "shape": "capped trigonal prismatic", "donors": {"H₂O": 7}, "free_energy_above_it_with_no_outer_waters_kJ_per_mol": {"ωB97M-V": 0.8, "PBE0-D3(BJ)": -6.0, "r²SCAN-D4": 3.9, "LC-ωPBE-D3(BJ)": -8.9}}], "forms_compared_with_outer_waters": {"about": "Each is from its own search, and as DFT left it. Their free energies are by ωB97M-V and the learned potential's vibrations, and are unsure by about 10 kJ/mol. ", "forms": [{"form": "[Sr(H₂O)₉]²⁺", "spin": "singlet", "shape": "capped square antiprismatic", "donors": {"H₂O": 9}, "free_energy_kJ_per_mol": 0}, {"form": "[Sr(H₂O)₇]²⁺", "spin": "singlet", "shape": "capped trigonal prismatic", "donors": {"H₂O": 7}, "free_energy_kJ_per_mol": 7}]}, "its_clusters_with_outer_waters": [{"hydrogen_bonds_given_to_the_outer_waters": 16, "hydrogen_bonds_taken_from_them": 8, "ωB97M-V_charge_on_them_e": 0.35, "B3LYP-D4_bonds_to_the_centre_Å": {"H₂O": [2.667, 2.672, 2.692, 2.709, 2.725, 2.726, 2.738, 2.742, 2.793]}, "ωB97M-V_chemical_potential_less_that_with_no_outer_waters_kJ_per_mol": 20.3}, {"hydrogen_bonds_given_to_the_outer_waters": 15, "hydrogen_bonds_taken_from_them": 6, "ωB97M-V_charge_on_them_e": 0.44, "B3LYP-D4_bonds_to_the_centre_Å": {"H₂O": [2.648, 2.669, 2.695, 2.701, 2.701, 2.717, 2.749, 2.789, 2.792]}, "ωB97M-V_chemical_potential_less_that_with_no_outer_waters_kJ_per_mol": 24.8}]}, {"species": "F⁻", "spin": "singlet", "ωB97M-V_most_negative_donor's_charge_e": -1.0, "ωB97M-V_levels_eV": {"highest filled": -10.196, "lowest empty": 3.901}, "ωB97M-V_dipole_D": 0.0, "ωB97M-V_SMD_solvation_energy_kJ_per_mol": -358.7, "B3LYP-D4_zero_point_energy_kJ_per_mol": 0.0, "symmetry_number": 1, "its_clusters_with_outer_waters": [{"hydrogen_bonds_given_to_the_outer_waters": 0, "hydrogen_bonds_taken_from_them": 5, "ωB97M-V_charge_on_them_e": -0.36, "ωB97M-V_chemical_potential_less_that_with_no_outer_waters_kJ_per_mol": -73.5}, {"hydrogen_bonds_given_to_the_outer_waters": 0, "hydrogen_bonds_taken_from_them": 4, "ωB97M-V_charge_on_them_e": -0.35, "ωB97M-V_chemical_potential_less_that_with_no_outer_waters_kJ_per_mol": -68.4}, {"hydrogen_bonds_given_to_the_outer_waters": 0, "hydrogen_bonds_taken_from_them": 4, "ωB97M-V_charge_on_them_e": -0.33, "ωB97M-V_chemical_potential_less_that_with_no_outer_waters_kJ_per_mol": -70.5}]}, {"species": "[SrF(H₂O)₇]⁺", "spin": "singlet", "coordination_number": 8, "shape": "distorted square antiprismatic", "bonds_to_the_centre": [{"donor": "F", "B3LYP-D4_lengths_Å": [2.393], "ωB97M-V_bond_orders": [0.06]}, {"donor": "H₂O", "B3LYP-D4_lengths_Å": [2.615, 2.618, 2.629, 2.631, 2.637, 2.642, 2.848], "ωB97M-V_bond_orders": [0.05, 0.05, 0.05, 0.05, 0.05, 0.05, 0.03]}], "ωB97M-V_charges_e": {"Sr": 1.8, "F": -0.87, "H₂O, on average": 0.01}, "most_positive_proton": {"on": "O", "ωB97M-V_charge_e": 0.424, "B3LYP-D4_bond_length_Å": 0.97}, "ωB97M-V_levels_eV": {"highest filled": -11.297, "lowest empty": 0.314}, "ωB97M-V_dipole_D": 12.27, "ωB97M-V_SMD_solvation_energy_kJ_per_mol": -358.4, "B3LYP-D4_zero_point_energy_kJ_per_mol": 430.2, "symmetry_number": 1, "searched": {"relaxations by the learned potential": 264, "constitutions ranked by DFT": 14, "forms that DFT began to relax": 6}, "other_forms": [{"form": "[SrF(H₂O)₆]⁺", "spin": "singlet", "shape": "pentagonal bipyramidal", "donors": {"F": 1, "H₂O": 6}, "free_energy_above_it_with_no_outer_waters_kJ_per_mol": {"ωB97M-V": 10.4, "PBE0-D3(BJ)": 9.6, "r²SCAN-D4": 14.9, "LC-ωPBE-D3(BJ)": 6.7}}, {"form": "[SrF(H₂O)₅]⁺", "spin": "singlet", "shape": "octahedral", "donors": {"F": 1, "H₂O": 5}, "free_energy_above_it_with_no_outer_waters_kJ_per_mol": {"ωB97M-V": 13.0, "PBE0-D3(BJ)": 8.5, "r²SCAN-D4": 19.0, "LC-ωPBE-D3(BJ)": 4.5}}], "B3LYP-D4_harmonic_wavenumbers_cm⁻¹": "4 39 52 58 59 63 70 72 76 82 85 91 95 99 105 108 110 116 128 156 171 173 181 186 192 200 202 207 221 222 230 231 277 315 340 345 350 358 360 376 456 861 1572 1574 1576 1576 1577 1582 1583 3222 3769 3770 3770 3770 3771 3772 3825 3848 3848 3848 3848 3848 3849", "B3LYP-D4_atoms_Å": "Sr 0.000 0.000 0.000; F -1.190 -1.074 1.777; O 1.745 1.768 -0.902; O -0.674 0.489 -2.494; O -2.627 -1.050 -0.332; O -1.450 2.173 0.123; O 0.153 -2.411 -1.044; O 2.390 -1.009 0.353; O 0.913 1.310 2.099; H 2.571 1.489 -1.326; H 1.463 2.552 -1.397; H -0.014 0.772 -3.146; H -1.273 -0.096 -2.982; H -2.311 -1.161 0.608; H -3.367 -0.427 -0.285; H -1.695 2.565 0.975; H -2.222 2.310 -0.448; H 0.919 -2.719 -1.551; H -0.616 -2.792 -1.496; H 3.032 -0.562 0.926; H 2.528 -1.955 0.512; H 1.306 2.190 1.994; H 0.394 1.363 2.916", "its_clusters_with_outer_waters": [{"hydrogen_bonds_given_to_the_outer_waters": 14, "hydrogen_bonds_taken_from_them": 9, "ωB97M-V_charge_on_them_e": 0.17, "B3LYP-D4_bonds_to_the_centre_Å": {"F": [2.461], "H₂O": [2.626, 2.663, 2.685, 2.694, 2.714, 2.721, 2.748]}, "ωB97M-V_chemical_potential_less_that_with_no_outer_waters_kJ_per_mol": -22.1}], "the_first_cluster's_B3LYP-D4_atoms_Å": "Sr 0.000 0.000 0.000; F -0.651 -0.719 2.262; O 2.122 0.861 -1.456; O -0.695 0.144 -2.599; O -2.715 0.048 -0.172; O -0.741 2.519 0.060; O -0.743 -2.456 -0.714; O 2.016 -1.737 0.362; O 1.776 1.309 1.638; H 2.933 0.753 -0.918; H 1.992 1.831 -1.571; H 0.048 -0.201 -3.143; H -1.443 -0.477 -2.737; H -3.096 -0.204 0.702; H -3.065 0.937 -0.397; H -0.678 2.959 0.945; H -1.657 2.679 -0.265; H -0.009 -2.825 -1.255; H -1.511 -2.417 -1.315; H 2.859 -1.252 0.492; H 1.820 -2.196 1.214; H 1.940 2.265 1.464; H 1.399 1.289 2.543; O 0.976 -2.757 2.695; H 0.327 -2.010 2.649; H 1.481 -2.608 3.508; O 2.154 4.018 1.180; H 3.034 4.399 1.317; H 1.996 4.025 0.207; O -1.847 2.481 -3.438; H -1.179 3.183 -3.474; H -1.348 1.664 -3.184; O 3.974 0.199 0.551; H 3.342 0.650 1.162; H 4.865 0.354 0.896; O 1.656 -3.118 -2.003; H 1.961 -2.710 -1.161; H 1.719 -2.384 -2.653; O 1.324 3.507 -1.388; H 1.107 4.117 -2.108; H 0.462 3.241 -0.973; O -0.337 3.696 2.508; H 0.566 3.950 2.231; H -0.213 2.897 3.065; O -2.874 -1.562 -2.318; H -3.721 -1.742 -2.750; H -3.064 -0.993 -1.530; O 0.067 1.239 3.829; H -0.282 0.443 3.347; H 0.199 0.972 4.750; O -3.220 2.610 -1.107; H -2.832 2.657 -2.020; H -3.892 3.304 -1.048; O 1.719 -0.774 -3.574; H 2.190 -0.576 -4.397; H 2.054 -0.135 -2.897; O -3.267 -0.902 2.341; H -3.612 -0.285 3.003; H -2.280 -0.859 2.431"}], "run_times": ["a search by a learned potential (OrbMol-v2, with a cheap continuum), with single points by B3LYP-D4 in C-PCM water in PySCF, 3 runs (3 to 28 atoms): 18 to 393 s each on 8 vCPUs (AMD EPYC, Intel Xeon).", "relaxation of the likeliest forms by B3LYP-D4 in C-PCM water, in PySCF, 2 runs (26 to 28 atoms): 1,068 to 1,631 s each on 8 vCPUs (AMD EPYC, Intel Xeon).", "a search by a learned potential (OrbMol-v2, with a cheap continuum), with single points and forces by B3LYP-D4 in C-PCM water in PySCF, 2 runs (26 to 28 atoms): 364 to 416 s each on 8 vCPUs (AMD EPYC).", "relaxation of the likeliest forms by B3LYP-D4 in C-PCM water, in PySCF (3 atoms): 17 s on 4 vCPUs (AMD EPYC).", "vibrations by B3LYP-D4 in C-PCM water, in PySCF (3 atoms): 5 s on 4 vCPUs (AMD EPYC).", "def2-TZVPD single points in PySCF, in four functionals in SMD water, and in ωB97M-V also in C-PCM and a vacuum, 10 runs (1 to 28 atoms): 8 to 888 s each on 4 vCPUs (AMD EPYC, Intel Xeon).", "vibrations by B3LYP-D4 in C-PCM water, in PySCF, 6 runs (17 to 28 atoms): 191 to 844 s each on 16 vCPUs (AMD EPYC, Intel Xeon).", "a search of outer waters by a learned potential (OrbMol-v2, with a cheap continuum), 8 runs (37 to 64 atoms): 409 to 1,968 s each on 32 vCPUs (AMD EPYC).", "relaxation with outer waters by B3LYP-D4 in C-PCM water, in PySCF, 8 runs (37 to 64 atoms): 219 to 979 s each on 16 vCPUs (AMD EPYC, Intel Xeon).", "def2-TZVPD single points in PySCF, in three functionals in SMD water, 3 runs (59 to 64 atoms): 855 to 1,030 s each on 32 vCPUs (AMD EPYC, Intel Xeon).", "def2-TZVPD single points in PySCF, in three functionals in SMD water, 2 runs (58 atoms): 1,025 to 1,082 s each on 16 vCPUs (AMD EPYC).", "vibrations with outer waters by B3LYP-D4 in C-PCM water, in PySCF, 12 runs (37 to 64 atoms): 590 to 2,823 s each on 32 vCPUs (AMD EPYC, Intel Xeon).", "single point by B3LYP-D4 in C-PCM water, in PySCF (1 atoms): 10 s on 4 vCPUs (AMD EPYC).", "def2-TZVPD single points in PySCF, in three functionals in SMD water, 3 runs (37 atoms): 510 to 528 s each on 8 vCPUs (AMD EPYC)."]}